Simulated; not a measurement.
{"formula": "CrRh5Pt6", "space_group": "Immm", "property": "orbital make-up of the electronic states", "method": {"name": "r²SCAN, with Löwdin's projections of the states", "program": "our DFT code", "known_error": "In our tests on 61 crystals, our DFT code and VASP agreed within 0.05 eV on a centre and 1 point on a share nine times in ten, but another choice of orbitals often changes a share by 10 to 60% of itself, and typically moves a centre by 0.1 eV, or by 0.3 for an early metal's d and 0.7 for a metal's p."}, "notes": ["Our DFT code projects the states on free atoms' orbitals, made orthogonal by Löwdin's method, and our own script averages over energy, so counts and shares are approximate.", "A shell's centre is the mean energy of the middle 80% of its filled states, over all its element's atoms, and its marks are the means around their 10% and 90% points. Its count includes its share of the bonds, so a formally empty shell has one too.", "Energies are from the Fermi level, and states are counted down to −12 eV, or −17 for Cr 3d. A shell may have gaps between its marks, so its centre is a mean and needn't be a level. Weight in a distant band can pull a mark far out, and the centre too.", "Densities of states are of both spins, and are converged to about 5%, except beside narrow peaks and in dips. Those at the Fermi level are averaged over about 0.1 eV, so beside a steep edge they take in its tail.", "The rest of the states lies in shells that aren't named, such as most elements' outer s, or in no orbital, as between the atoms. Most metals' empty p shells aren't projected on, so their neighbours' counts and shares take in part of that weight.", "These states are calculated without spin–orbit coupling, which would split Pt 5d.", "The remaining notes are on the crystal's structure and ground state.", "r²SCAN puts the magnetic metals Cr, Fe and Co too low in energy beside many of their compounds, so one that has been made can seem unstable, most of all where that element is among its competing phases.", "The magnetic orders were compared without spin–orbit coupling, which is strong on Rh, and can change which is lowest.", "r²SCAN can give a metal moments that are too large, or that the real one lacks, and can choose the wrong order."], "values": {"filled_shells": {"Cr 3d": {"electrons_per_atom": 4.9, "centre_eV": -2.31, "lower_mark_eV": -5.4, "upper_mark_eV": -0.5}, "Rh 4d": {"electrons_per_atom": 8.2, "centre_eV": -2.78, "lower_mark_eV": -5.7, "upper_mark_eV": -0.5}, "Pt 5d": {"electrons_per_atom": 8.9, "centre_eV": -3.87, "lower_mark_eV": -6.1, "upper_mark_eV": -1.1}}, "states_at_the_fermi_level_per_eV_per_atom": 1.29, "mean_states_per_eV_per_atom_in_ranges_from_the_fermi_level": {"−1.5 to 0 eV": 1.2, "−0.3 to 0 eV": 1.21, "0 to 0.3 eV": 1.3, "0 to 1.5 eV": 0.78}, "shares_at_the_fermi_level_percent": {"Rh 4d": 49, "Pt 5d": 39, "Cr 3d": 7, "the rest": 5}, "states_at_the_fermi_level_per_eV_per_atom_of_its_element": {"Cr 3d": 1.09, "Rh 4d": 1.53, "Pt 5d": 1.0}}, "structure": {"cell": {"a": 3.861, "b": 7.773, "c": 11.593}, "sites": [["Cr", "2a", 0, 0, 0], ["Rh", "2d", 0.5, 0, 0.5], ["Rh", "4i", 0, 0, 0.3359], ["Rh", "4j", 0.5, 0, 0.1651], ["Pt", "4h", 0, 0.2543, 0.5], ["Pt", "8l", 0, 0.2478, 0.1664]], "relaxed_in": "r²SCAN", "starting_structure": "a calculated one from the Alexandria database"}, "ground_state": {"method": "r²SCAN", "program": "our DFT code", "energy_above_hull_meV_per_atom": 17, "magnetic_order": "ferrimagnetic"}, "notes_on_the_results": {"notes": ["Within 1.5 eV of the Fermi level the density of states, per eV and atom and averaged over about 0.1 eV, is highest (1.34) at −1.00 eV. Within 1.5 eV of the Fermi level it is lowest (0.27) at +1.35 eV."]}, "run_times": {"this_property": ["Our DFT code, r²SCAN single point with density of states (12 atoms, 10×10×10 k-mesh, 19×19×19 k-mesh for the density of states, spin-polarised): 4.2 min on 16 vCPUs (AMD EPYC)."]}}